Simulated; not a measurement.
{"formula": "LaIrAs", "space_group": "I4_1md", "property": "relaxed structure and formation energy", "method": {"name": "r²SCAN", "program": "dft", "known_error": "On compounds other than oxides and halides in our tests, it missed measured formation enthalpies by 0.06 eV per atom and volumes by 1.6% on average. Its competing phases and elements may have used any of our builds. Put on one zero, their energies agreed within 0.13 meV per atom in nine of ten, but about one magnetic run in fifty ended in another state."}, "notes": ["A learned potential took the relaxation's first steps, and DFT finished it. No distortion of lower symmetry was looked for, except any that an order of spins or orbitals brings, so the crystal may be unstable against one.", "The values with spin–orbit coupling rest on a further run, with no atom moved. All the others leave it out.", "The hull is built from a list of measured and predicted phases of these elements, in the same method. Most of those were relaxed by a learned potential and then loosely by DFT, which in a few left the potential's cell as it was.", "In our tests the cohesive energies of 22 transition metals missed by 0.4 eV per atom on average, and a compound carries its elements' errors in proportion.", "The states at the Fermi level are averaged over about 0.1 eV.", "The formation energy is relative to double hcp La, fcc Ir and black As (not its usual form).", "Our list of phases has no other structure of this formula, so none was compared."], "structure": {"cell": {"a": 4.225, "c": 14.901}, "sites": [["La", "4a", 0, 0, 0], ["Ir", "4a", 0, 0, 0.4135], ["As", "4a", 0, 0, 0.5792]], "relaxed_in": "r²SCAN", "before_relaxation": {"source": "a calculated one from the Materials Project", "space_group": "I4_1md", "cell": {"a": 4.216, "c": 14.959}, "sites": [["La", "4a", 0, 0, 0], ["Ir", "4a", 0, 0, 0.4142], ["As", "4a", 0, 0, 0.5792]]}}, "values": {"formation_energy_eV_per_atom": -1.169, "energy_above_hull_meV_per_atom": 56, "cohesive_energy_eV_per_atom": 5.81, "band_gap_eV": 0.0, "states_at_fermi_level_per_eV_per_atom": 0.52, "unenhanced_sommerfeld_coefficient_mJ_per_K2_per_mol_of_atoms": 1.22, "density_g_per_cm3": 10.14, "volume_Å3_per_atom": 22.16, "magnetic_order": "none", "formation_energy_with_spin_orbit_eV_per_atom": -1.159, "band_gap_with_spin_orbit_eV": 0.0, "states_at_fermi_level_with_spin_orbit_per_eV_per_atom": 0.56, "dimensions_of_bonding": 3, "is_polar": true, "nearest_neighbours_Å": {"Ir–As": 2.46, "La–As": 3.21}, "neighbours": {"La": "6 As (4 at 3.21 and 2 at 3.31 Å) and 6 Ir (2 at 3.22 and 4 at 3.25 Å) [LaAs₆ trigonal prism]", "Ir": "3 As (2 at 2.46 and 1 at 2.47 Å) and 6 La (2 at 3.22 and 4 at 3.25 Å) [IrAs₃ trigonal plane]", "As": "3 Ir (2 at 2.46 and 1 at 2.47 Å) and 6 La (4 at 3.21 and 2 at 3.31 Å)"}, "lowest_mixture_of_other_formulas": [{"formula": "LaAs", "space_group": "Fm-3m", "share_of_atoms": 0.667, "formation_energy_eV_per_atom": -1.838, "structure_is_from": "the Materials Project"}, {"formula": "Ir", "share_of_atoms": 0.333}], "energy_above_that_mixture_meV_per_atom": 56}, "measured": ["Measured: band gap 0 eV (a metal, no gap)."], "notes_on_the_results": {"notes": ["Through its 6 As, La shares faces with 2 La, edges with 6 La and 6 Ir, and corners with 12 La (La–As–La 135 to 137°) and 6 Ir. Through its 3 As, Ir shares edges with 6 La, and corners with 6 La and 6 Ir (Ir–As–Ir 119 to 121°).", "The relaxed crystal is itself among the listed phases, one from the Materials Project, and the Materials Project or the COD lists a sample in its space group.", "No lower state came from starting with parallel or opposed spins."]}, "run_times": {"relaxation_and_ground_state": ["r²SCAN single point, 8 runs (6 atoms): from 7 s (243 k-points, light settings) to 17 s (800 k-points) on 4 vCPUs (AMD EPYC), summing to 97 s.", "r²SCAN single point, 2 runs (spin-polarised, light settings): 14 s (12 atoms, 144 k-points) and 35 s (24 atoms, 72 k-points) on 16 vCPUs (AMD EPYC).", "r²SCAN relaxation (6 atoms, 288 k-points, 5 steps): 17 s on 4 vCPUs (AMD EPYC).", "r²SCAN single point with band energies (6 atoms, 400 k-points, bands at 172 k-points): 28 s on 4 vCPUs (AMD EPYC).", "r²SCAN single point with density of states (6 atoms, 147 k-points, 1,176-point k-mesh for the density of states): 14 s on 4 vCPUs (AMD EPYC).", "r²SCAN+SOC single point with density of states (6 atoms, 147 k-points, 1,176-point k-mesh for the density of states): 18 s on 16 vCPUs (AMD EPYC).", "Together these used 28 vCPU-minutes."]}}